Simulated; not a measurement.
{"material": "monolayer PtSe₂ on Ag(100)", "family": "contacts to monolayer semiconductors", "design": {"channel": "PtSe2", "contact": "Ag", "face": "(100)"}, "system": "monolayer PtSe₂ on Ag(100)", "channel": "PtSe₂", "contact": "Ag", "contact_structure": "fcc", "contact_face": "(100)", "method": "One unstrained sheet on a slab of the contact, relaxed in r²SCAN+rVV10 by our DFT code, with 0.1 eV of Gaussian smearing, from a structure that the learned potential PET-MAD had chosen and relaxed. The Fermi level and the electrostatic potential are from r²SCAN+rVV10 single points in our DFT code. The work of separation is from r²SCAN+rVV10 single points on the whole and its two parts, in our DFT code. The free sheet's HSE06 band edges, from our DFT code, with corrections for spin–orbit coupling and the k-mesh from r²SCAN+rVV10 in VASP 6.6.1 (our patched build), are placed by the electrostatic potential at the sheet's innermost atoms. The values are the cells' weighted mean. The sheet can shift the work function even of this contact's underside, so that is taken from a single point on each bare slab, with the contact's atoms left in place, in r²SCAN+rVV10 in our DFT code. The change in the vacuum level is counted from that bare underside too, so it includes any change that the sheet makes by moving the contact's top atoms.", "check_against_measurements": {"summary": "Against published spectra of 18 monolayers on clean conductors (such as those of Bruix et al.), hole barriers were 0.20 eV off (root mean square, and 0.64 at worst), and the change from one channel to another 0.13 eV off, while three monolayer transistors' electron barriers (Xing et al. and Liu et al.) were 0.16 to 0.63 eV under the calculated ones. The change from one contact to another is much less sure: in those spectra it was 0.23 eV off, no better than predicting no change (0.20), and in devices, mostly of thicker flakes that were calculated as one sheet, it was 0.34 eV off against 0.42, a gain that rests on one laboratory's series, with only 5 of 14 large calculated changes measured at half their size or more. One more measured contact gave no result, as its relaxation didn't settle. A later comparison, with one spectrum each of MoSSe, WSSe, PtTe₂, phosphorene, arsenene and PbI₂ (such as that of Sakano et al.), was worse: their hole barriers were 0.38 eV off (0.73 for phosphorene), and a change of channel 0.41 eV, against 0.73 for predicting none. Beyond those, only the dichalcogenides of Mo and W, PtSe₂, InSe and GaSe were compared. The other properties, the metallic compounds and most of the other contacts weren't.", "properties": {"electron barrier": {"bar": "missed, with an error of 0.23 eV in a change of contact in spectra, against 0.20 for predicting no change, though it met the bar in devices and, over all the spectra, for a change of channel", "least_change_taken_as_resolved": "0.45 eV"}, "hole barrier": {"bar": "missed, with an error of 0.23 eV in a change of contact in spectra, against 0.20 for predicting no change, though it met the bar in devices and, over all the spectra, for a change of channel", "least_change_taken_as_resolved": "0.45 eV"}}, "failed": {"a barrier's change between two contacts, against spectra": "an error in a change of 0.23 eV, against a bar of 0.40 and 0.20 for predicting no change, though it beat that against devices"}}, "limits": "This is an ideal, clean and static contact to an undoped sheet, unlike a metal that is evaporated straight onto one. The free sheet's edges are moved rigidly, which leaves out the contact's screening of the gap and the mixing of their states. Barriers read from transistors can be far lower. Only pure Fe, Co and Ni have spin, and no charge density wave is looked for, though a contact's free top layer can relax into one. A thin slab's work function and the change in its vacuum level swing with its thickness, and the sheet can settle differently on each slab. Here the two slabs' changes are 0.09 eV apart (2.2% of the work function).", "caution": "Some of these results are doubtful; see the notes after them.", "definitions": "The electron barrier is the sheet's conduction edge less the Fermi level, and the hole barrier the Fermi level less its valence edge. The spacing is between the two facing planes of atoms. The work of separation parts the two without letting either relax.", "free_sheet": {"structure": "1T", "lattice_A": [3.684, 3.684], "ionisation_energy_eV": 5.874, "electron_affinity_eV": 4.133}, "values": {"electron_barrier_eV": null, "hole_barrier_eV": null, "work_function_of_slab_underside_eV": 4.267, "vacuum_level_change_on_adding_sheet_eV": 0.537, "rigid_work_of_separation_J_per_m2": 0.902, "spacing_between_outer_planes_A": 2.517}, "cells": [{"contact_thickness": "5 planes", "contact_strains": [0.0305, -0.0307], "area_A2": 141.08, "weight": 0.5, "values": {"electron_barrier_eV": null, "hole_barrier_eV": null, "work_function_of_slab_underside_eV": 4.235, "vacuum_level_change_on_adding_sheet_eV": 0.584, "rigid_work_of_separation_J_per_m2": 0.911, "spacing_between_outer_planes_A": 2.516}, "largest_force_eV_per_A": 0.022, "structure_from_learned_potential": {"cell_A": [[0.0, 6.382, 0.0], [-22.107, 0.0, 0.0], [0.0, 0.0, 27.531]], "symbols": ["Pt", "Se", "Se", "Pt", "Se", "Se", "Pt", "Se", "Se", "Pt", "Se", "Se", "Pt", "Se", "Se", "Pt", "Se", "Se", "Pt", "Se", "Se", "Pt", "Se", "Se", "Pt", "Se", "Se", "Pt", "Se", "Se", "Pt", "Se", "Se", "Pt", "Se", "Se", "Ag", "Ag", "Ag", "Ag", "Ag", "Ag", "Ag", "Ag", "Ag", "Ag", "Ag", "Ag", "Ag", "Ag", "Ag", "Ag", "Ag", "Ag", "Ag", "Ag", "Ag", "Ag", "Ag", "Ag", "Ag", "Ag", "Ag", "Ag", "Ag", "Ag", "Ag", "Ag", "Ag", "Ag", "Ag", "Ag", "Ag", "Ag", "Ag", "Ag", "Ag", "Ag", "Ag", "Ag", "Ag", "Ag", "Ag", "Ag", "Ag", "Ag", "Ag", "Ag", "Ag", "Ag", "Ag", "Ag", "Ag", "Ag", "Ag", "Ag", "Ag", "Ag", "Ag", "Ag", "Ag", "Ag", "Ag", "Ag", "Ag", "Ag", "Ag", "Ag", "Ag", "Ag", "Ag", "Ag", "Ag", "Ag", "Ag", "Ag", "Ag", "Ag", "Ag", "Ag", "Ag"], "positions_A": [[-26.917, 3.94, 19.111], [-26.953, 6.06, 20.456], [-25.041, 5.022, 17.844], [-28.762, 7.115, 19.066], [-28.784, 9.245, 20.408], [-26.876, 8.185, 17.783], [-23.23, 3.939, 19.187], [-23.234, 6.072, 20.531], [-21.404, 4.984, 17.816], [-25.075, 7.136, 19.173], [-25.098, 9.27, 20.51], [-23.233, 8.206, 17.846], [-19.556, 3.931, 19.18], [-19.562, 6.049, 20.529], [-17.736, 5.0, 17.846], [-21.388, 7.121, 19.177], [-21.393, 9.244, 20.527], [-19.557, 8.172, 17.846], [-15.884, 3.918, 19.142], [-15.846, 6.052, 20.481], [-14.096, 4.961, 17.712], [-17.722, 7.118, 19.181], [-17.712, 9.246, 20.526], [-15.931, 8.187, 17.786], [-12.204, 3.918, 19.042], [-12.198, 6.034, 20.389], [-10.341, 4.999, 17.7], [-14.041, 7.103, 19.077], [-14.011, 9.23, 20.42], [-12.206, 8.158, 17.699], [-8.509, 3.919, 19.06], [-8.51, 6.058, 20.392], [-6.644, 4.98, 17.713], [-10.362, 7.112, 19.052], [-10.361, 9.241, 20.389], [-8.504, 8.19, 17.704], [-2.6, 5.247, 15.249], [-1.302, 2.597, 15.263], [-0.001, -0.015, 15.277], [-5.209, 4.135, 15.26], [-3.919, 1.51, 15.247], [-9.098, 5.631, 15.248], [-7.792, 2.988, 15.246], [-6.506, 0.364, 15.257], [-11.705, 4.516, 15.251], [-10.399, 1.893, 15.265], [-15.596, 6.009, 15.273], [-14.296, 3.383, 15.266], [-12.998, 0.756, 15.243], [-18.202, 4.884, 15.25], [-16.895, 2.251, 15.26], [-20.818, 3.761, 15.275], [-19.512, 1.138, 15.259], [-1.951, 0.751, 13.215], [-0.65, 4.505, 13.215], [-21.456, 1.877, 13.215], [-4.551, 6.006, 13.215], [-3.251, 3.378, 13.215], [-8.452, 1.126, 13.215], [-7.152, 4.88, 13.215], [-5.852, 2.252, 13.215], [-11.053, 0.0, 13.215], [-9.753, 3.754, 13.215], [-14.954, 1.502, 13.215], [-13.654, 5.256, 13.215], [-12.354, 2.628, 13.215], [-17.555, 0.375, 13.215], [-16.255, 4.129, 13.215], [-20.156, 5.631, 13.215], [-18.856, 3.003, 13.215], [-1.3, 2.628, 11.124], [0.0, 0.0, 11.124], [-20.806, 3.754, 11.124], [-3.901, 1.502, 11.124], [-2.601, 5.256, 11.124], [-7.802, 3.003, 11.124], [-6.502, 0.375, 11.124], [-5.202, 4.129, 11.124], [-10.403, 1.877, 11.124], [-9.103, 5.631, 11.124], [-14.304, 3.378, 11.124], [-13.004, 0.751, 11.124], [-11.704, 4.505, 11.124], [-16.905, 2.252, 11.124], [-15.605, 6.006, 11.124], [-19.506, 1.126, 11.124], [-18.206, 4.88, 11.124], [-0.65, 4.505, 9.035], [-21.456, 1.877, 9.035], [-20.156, 5.631, 9.035], [-3.251, 3.378, 9.035], [-1.951, 0.751, 9.035], [-7.152, 4.88, 9.035], [-5.852, 2.252, 9.035], [-4.551, 6.006, 9.035], [-9.753, 3.754, 9.035], [-8.452, 1.126, 9.035], [-13.654, 5.256, 9.035], [-12.354, 2.628, 9.035], [-11.053, 0.0, 9.035], [-16.255, 4.129, 9.035], [-14.954, 1.502, 9.035], [-18.856, 3.003, 9.035], [-17.555, 0.375, 9.035], [0.0, 0.0, 7.0], [-20.806, 3.754, 7.0], [-19.506, 1.126, 7.0], [-2.601, 5.256, 7.0], [-1.3, 2.628, 7.0], [-6.502, 0.375, 7.0], [-5.202, 4.129, 7.0], [-3.901, 1.502, 7.0], [-9.103, 5.631, 7.0], [-7.802, 3.003, 7.0], [-13.004, 0.751, 7.0], [-11.704, 4.505, 7.0], [-10.403, 1.877, 7.0], [-15.605, 6.006, 7.0], [-14.304, 3.378, 7.0], [-18.206, 4.88, 7.0], [-16.905, 2.252, 7.0]]}, "structure_after_dft": {"cell_A": [[0.0, 6.382, 0.0], [-22.107, 0.0, 0.0], [0.0, 0.0, 27.531]], "symbols": ["Pt", "Se", "Se", "Pt", "Se", "Se", "Pt", "Se", "Se", "Pt", "Se", "Se", "Pt", "Se", "Se", "Pt", "Se", "Se", "Pt", "Se", "Se", "Pt", "Se", "Se", "Pt", "Se", "Se", "Pt", "Se", "Se", "Pt", "Se", "Se", "Pt", "Se", "Se", "Ag", "Ag", "Ag", "Ag", "Ag", "Ag", "Ag", "Ag", "Ag", "Ag", "Ag", "Ag", "Ag", "Ag", "Ag", "Ag", "Ag", "Ag", "Ag", "Ag", "Ag", "Ag", "Ag", "Ag", "Ag", "Ag", "Ag", "Ag", "Ag", "Ag", "Ag", "Ag", "Ag", "Ag", "Ag", "Ag", "Ag", "Ag", "Ag", "Ag", "Ag", "Ag", "Ag", "Ag", "Ag", "Ag", "Ag", "Ag", "Ag", "Ag", "Ag", "Ag", "Ag", "Ag", "Ag", "Ag", "Ag", "Ag", "Ag", "Ag", "Ag", "Ag", "Ag", "Ag", "Ag", "Ag", "Ag", "Ag", "Ag", "Ag", "Ag", "Ag", "Ag", "Ag", "Ag", "Ag", "Ag", "Ag", "Ag", "Ag", "Ag", "Ag", "Ag", "Ag", "Ag"], "positions_A": [[-26.92, 3.936, 19.064], [-26.967, 6.058, 20.405], [-25.04, 5.012, 17.81], [-28.765, 7.119, 19.007], [-28.791, 9.25, 20.349], [-26.87, 8.179, 17.745], [-23.238, 3.933, 19.156], [-23.236, 6.067, 20.489], [-21.412, 4.978, 17.788], [-25.079, 7.128, 19.137], [-25.108, 9.26, 20.465], [-23.235, 8.198, 17.814], [-19.562, 3.929, 19.145], [-19.57, 6.047, 20.488], [-17.74, 4.998, 17.816], [-21.395, 7.12, 19.143], [-21.398, 9.245, 20.488], [-19.562, 8.169, 17.818], [-15.888, 3.918, 19.1], [-15.841, 6.055, 20.426], [-14.106, 4.958, 17.661], [-17.726, 7.116, 19.147], [-17.714, 9.245, 20.478], [-15.938, 8.183, 17.748], [-12.204, 3.922, 18.981], [-12.198, 6.039, 20.324], [-10.34, 5.001, 17.648], [-14.043, 7.106, 19.022], [-14.008, 9.234, 20.36], [-12.209, 8.158, 17.65], [-8.511, 3.923, 18.997], [-8.508, 6.062, 20.324], [-6.636, 4.98, 17.656], [-10.36, 7.114, 18.993], [-10.361, 9.246, 20.318], [-8.501, 8.192, 17.643], [-2.602, 5.252, 15.197], [-1.298, 2.609, 15.221], [-0.004, -0.015, 15.239], [-5.21, 4.133, 15.228], [-3.909, 1.51, 15.201], [-9.094, 5.637, 15.202], [-7.79, 2.99, 15.21], [-6.499, 0.363, 15.233], [-11.707, 4.516, 15.217], [-10.405, 1.896, 15.22], [-15.607, 6.006, 15.226], [-14.301, 3.375, 15.22], [-13.003, 0.745, 15.208], [-18.208, 4.882, 15.205], [-16.905, 2.254, 15.218], [-20.818, 3.755, 15.233], [-19.513, 1.129, 15.212], [-1.951, 0.751, 13.195], [-0.65, 4.505, 13.195], [-21.456, 1.877, 13.195], [-4.551, 6.006, 13.195], [-3.251, 3.378, 13.195], [-8.452, 1.126, 13.195], [-7.152, 4.88, 13.195], [-5.852, 2.252, 13.195], [-11.053, 0.0, 13.195], [-9.753, 3.754, 13.195], [-14.954, 1.502, 13.195], [-13.654, 5.256, 13.195], [-12.354, 2.628, 13.195], [-17.555, 0.375, 13.195], [-16.255, 4.129, 13.195], [-20.156, 5.631, 13.195], [-18.856, 3.003, 13.195], [-1.3, 2.628, 11.14], [0.0, 0.0, 11.14], [-20.806, 3.754, 11.14], [-3.901, 1.502, 11.14], [-2.601, 5.256, 11.14], [-7.802, 3.003, 11.14], [-6.502, 0.375, 11.14], [-5.202, 4.129, 11.14], [-10.403, 1.877, 11.14], [-9.103, 5.631, 11.14], [-14.304, 3.378, 11.14], [-13.004, 0.751, 11.14], [-11.704, 4.505, 11.14], [-16.905, 2.252, 11.14], [-15.605, 6.006, 11.14], [-19.506, 1.126, 11.14], [-18.206, 4.88, 11.14], [-0.65, 4.505, 9.092], [-21.456, 1.877, 9.092], [-20.156, 5.631, 9.092], [-3.251, 3.378, 9.092], [-1.951, 0.751, 9.092], [-7.152, 4.88, 9.092], [-5.852, 2.252, 9.092], [-4.551, 6.006, 9.092], [-9.753, 3.754, 9.092], [-8.452, 1.126, 9.092], [-13.654, 5.256, 9.092], [-12.354, 2.628, 9.092], [-11.053, 0.0, 9.092], [-16.255, 4.129, 9.092], [-14.954, 1.502, 9.092], [-18.856, 3.003, 9.092], [-17.555, 0.375, 9.092], [0.0, 0.0, 7.083], [-20.806, 3.754, 7.083], [-19.506, 1.126, 7.083], [-2.601, 5.256, 7.083], [-1.3, 2.628, 7.083], [-6.502, 0.375, 7.083], [-5.202, 4.129, 7.083], [-3.901, 1.502, 7.083], [-9.103, 5.631, 7.083], [-7.802, 3.003, 7.083], [-13.004, 0.751, 7.083], [-11.704, 4.505, 7.083], [-10.403, 1.877, 7.083], [-15.605, 6.006, 7.083], [-14.304, 3.378, 7.083], [-18.206, 4.88, 7.083], [-16.905, 2.252, 7.083]]}}, {"contact_thickness": "6 planes", "contact_strains": [0.0305, -0.0307], "area_A2": 141.08, "weight": 0.5, "values": {"electron_barrier_eV": null, "hole_barrier_eV": null, "work_function_of_slab_underside_eV": 4.299, "vacuum_level_change_on_adding_sheet_eV": 0.49, "rigid_work_of_separation_J_per_m2": 0.894, "spacing_between_outer_planes_A": 2.519}, "largest_force_eV_per_A": 0.028, "structure_from_learned_potential": {"cell_A": [[0.0, 6.382, 0.0], [-22.107, 0.0, 0.0], [0.0, 0.0, 29.632]], "symbols": ["Pt", "Se", "Se", "Pt", "Se", "Se", "Pt", "Se", "Se", "Pt", "Se", "Se", "Pt", "Se", "Se", "Pt", "Se", "Se", "Pt", "Se", "Se", "Pt", "Se", "Se", "Pt", "Se", "Se", "Pt", "Se", "Se", "Pt", "Se", "Se", "Pt", "Se", "Se", "Ag", "Ag", "Ag", "Ag", "Ag", "Ag", "Ag", "Ag", "Ag", "Ag", "Ag", "Ag", "Ag", "Ag", "Ag", "Ag", "Ag", "Ag", "Ag", "Ag", "Ag", "Ag", "Ag", "Ag", "Ag", "Ag", "Ag", "Ag", "Ag", "Ag", "Ag", "Ag", "Ag", "Ag", "Ag", "Ag", "Ag", "Ag", "Ag", "Ag", "Ag", "Ag", "Ag", "Ag", "Ag", "Ag", "Ag", "Ag", "Ag", "Ag", "Ag", "Ag", "Ag", "Ag", "Ag", "Ag", "Ag", "Ag", "Ag", "Ag", "Ag", "Ag", "Ag", "Ag", "Ag", "Ag", "Ag", "Ag", "Ag", "Ag", "Ag", "Ag", "Ag", "Ag", "Ag", "Ag", "Ag", "Ag", "Ag", "Ag", "Ag", "Ag", "Ag", "Ag", "Ag", "Ag", "Ag", "Ag", "Ag", "Ag", "Ag", "Ag", "Ag", "Ag", "Ag", "Ag", "Ag", "Ag", "Ag", "Ag", "Ag", "Ag"], "positions_A": [[-22.306, 4.626, 21.196], [-22.27, 6.759, 22.532], [-20.507, 5.679, 19.765], [-24.145, 7.823, 21.228], [-24.131, 9.945, 22.574], [-22.338, 8.898, 19.843], [-18.615, 4.625, 21.103], [-18.616, 6.744, 22.45], [-16.73, 5.705, 19.795], [-20.458, 7.808, 21.137], [-20.428, 9.943, 22.474], [-18.614, 8.862, 19.754], [-14.92, 4.642, 21.183], [-14.935, 6.78, 22.513], [-13.057, 5.707, 19.848], [-16.772, 7.828, 21.137], [-16.791, 9.952, 22.476], [-14.892, 8.918, 19.838], [-11.222, 4.65, 21.226], [-11.253, 6.769, 22.575], [-9.357, 5.72, 19.948], [-13.066, 7.833, 21.198], [-13.086, 9.966, 22.54], [-11.197, 8.891, 19.89], [-7.545, 4.645, 21.288], [-7.543, 6.779, 22.632], [-5.738, 5.696, 19.902], [-9.385, 7.843, 21.275], [-9.406, 9.971, 22.616], [-7.55, 8.915, 19.953], [-3.87, 4.633, 21.243], [-3.862, 6.751, 22.59], [-2.05, 5.695, 19.893], [-5.704, 7.825, 21.265], [-5.693, 9.952, 22.614], [-3.892, 8.869, 19.896], [-2.599, 5.265, 17.328], [-1.294, 2.637, 17.334], [0.005, 0.006, 17.351], [-5.207, 4.133, 17.366], [-3.902, 1.516, 17.347], [-9.107, 5.634, 17.338], [-7.803, 2.984, 17.347], [-6.497, 0.36, 17.36], [-11.712, 4.504, 17.35], [-10.426, 1.886, 17.345], [-15.608, 6.01, 17.32], [-14.294, 3.358, 17.324], [-13.01, 0.727, 17.345], [-18.208, 4.884, 17.339], [-16.905, 2.267, 17.345], [-20.798, 3.754, 17.353], [-19.498, 1.122, 17.344], [-1.951, 0.751, 15.299], [-0.65, 4.505, 15.299], [-21.456, 1.877, 15.299], [-4.551, 6.006, 15.299], [-3.251, 3.378, 15.299], [-8.452, 1.126, 15.299], [-7.152, 4.88, 15.299], [-5.852, 2.252, 15.299], [-11.053, 0.0, 15.299], [-9.753, 3.754, 15.299], [-14.954, 1.502, 15.299], [-13.654, 5.256, 15.299], [-12.354, 2.628, 15.299], [-17.555, 0.375, 15.299], [-16.255, 4.129, 15.299], [-20.156, 5.631, 15.299], [-18.856, 3.003, 15.299], [-1.3, 2.628, 13.212], [0.0, 0.0, 13.212], [-20.806, 3.754, 13.212], [-3.901, 1.502, 13.212], [-2.601, 5.256, 13.212], [-7.802, 3.003, 13.212], [-6.502, 0.375, 13.212], [-5.202, 4.129, 13.212], [-10.403, 1.877, 13.212], [-9.103, 5.631, 13.212], [-14.304, 3.378, 13.212], [-13.004, 0.751, 13.212], [-11.704, 4.505, 13.212], [-16.905, 2.252, 13.212], [-15.605, 6.006, 13.212], [-19.506, 1.126, 13.212], [-18.206, 4.88, 13.212], [-0.65, 4.505, 11.127], [-21.456, 1.877, 11.127], [-20.156, 5.631, 11.127], [-3.251, 3.378, 11.127], [-1.951, 0.751, 11.127], [-7.152, 4.88, 11.127], [-5.852, 2.252, 11.127], [-4.551, 6.006, 11.127], [-9.753, 3.754, 11.127], [-8.452, 1.126, 11.127], [-13.654, 5.256, 11.127], [-12.354, 2.628, 11.127], [-11.053, 0.0, 11.127], [-16.255, 4.129, 11.127], [-14.954, 1.502, 11.127], [-18.856, 3.003, 11.127], [-17.555, 0.375, 11.127], [0.0, 0.0, 9.036], [-20.806, 3.754, 9.036], [-19.506, 1.126, 9.036], [-2.601, 5.256, 9.036], [-1.3, 2.628, 9.036], [-6.502, 0.375, 9.036], [-5.202, 4.129, 9.036], [-3.901, 1.502, 9.036], [-9.103, 5.631, 9.036], [-7.802, 3.003, 9.036], [-13.004, 0.751, 9.036], [-11.704, 4.505, 9.036], [-10.403, 1.877, 9.036], [-15.605, 6.006, 9.036], [-14.304, 3.378, 9.036], [-18.206, 4.88, 9.036], [-16.905, 2.252, 9.036], [-21.456, 1.877, 7.0], [-20.156, 5.631, 7.0], [-18.856, 3.003, 7.0], [-1.951, 0.751, 7.0], [-0.65, 4.505, 7.0], [-5.852, 2.252, 7.0], [-4.551, 6.006, 7.0], [-3.251, 3.378, 7.0], [-8.452, 1.126, 7.0], [-7.152, 4.88, 7.0], [-12.354, 2.628, 7.0], [-11.053, 0.0, 7.0], [-9.753, 3.754, 7.0], [-14.954, 1.502, 7.0], [-13.654, 5.256, 7.0], [-17.555, 0.375, 7.0], [-16.255, 4.129, 7.0]]}, "structure_after_dft": {"cell_A": [[0.0, 6.382, 0.0], [-22.107, 0.0, 0.0], [0.0, 0.0, 29.632]], "symbols": ["Pt", "Se", "Se", "Pt", "Se", "Se", "Pt", "Se", "Se", "Pt", "Se", "Se", "Pt", "Se", "Se", "Pt", "Se", "Se", "Pt", "Se", "Se", "Pt", "Se", "Se", "Pt", "Se", "Se", "Pt", "Se", "Se", "Pt", "Se", "Se", "Pt", "Se", "Se", "Ag", "Ag", "Ag", "Ag", "Ag", "Ag", "Ag", "Ag", "Ag", "Ag", "Ag", "Ag", "Ag", "Ag", "Ag", "Ag", "Ag", "Ag", "Ag", "Ag", "Ag", "Ag", "Ag", "Ag", "Ag", "Ag", "Ag", "Ag", "Ag", "Ag", "Ag", "Ag", "Ag", "Ag", "Ag", "Ag", "Ag", "Ag", "Ag", "Ag", "Ag", "Ag", "Ag", "Ag", "Ag", "Ag", "Ag", "Ag", "Ag", "Ag", "Ag", "Ag", "Ag", "Ag", "Ag", "Ag", "Ag", "Ag", "Ag", "Ag", "Ag", "Ag", "Ag", "Ag", "Ag", "Ag", "Ag", "Ag", "Ag", "Ag", "Ag", "Ag", "Ag", "Ag", "Ag", "Ag", "Ag", "Ag", "Ag", "Ag", "Ag", "Ag", "Ag", "Ag", "Ag", "Ag", "Ag", "Ag", "Ag", "Ag", "Ag", "Ag", "Ag", "Ag", "Ag", "Ag", "Ag", "Ag", "Ag", "Ag", "Ag", "Ag"], "positions_A": [[-22.306, 4.627, 21.146], [-22.265, 6.762, 22.469], [-20.514, 5.677, 19.701], [-24.144, 7.824, 21.182], [-24.135, 9.947, 22.515], [-22.34, 8.899, 19.794], [-18.616, 4.624, 21.034], [-18.622, 6.741, 22.381], [-16.728, 5.701, 19.74], [-20.46, 7.81, 21.075], [-20.423, 9.944, 22.406], [-18.611, 8.856, 19.693], [-14.924, 4.636, 21.122], [-14.938, 6.772, 22.447], [-13.053, 5.702, 19.792], [-16.772, 7.821, 21.076], [-16.799, 9.948, 22.404], [-14.889, 8.91, 19.781], [-11.228, 4.645, 21.18], [-11.265, 6.765, 22.524], [-9.359, 5.715, 19.912], [-13.073, 7.829, 21.145], [-13.093, 9.962, 22.481], [-11.195, 8.884, 19.85], [-7.552, 4.642, 21.255], [-7.544, 6.773, 22.586], [-5.747, 5.693, 19.864], [-9.39, 7.837, 21.238], [-9.417, 9.963, 22.57], [-7.554, 8.911, 19.918], [-3.873, 4.634, 21.193], [-3.868, 6.75, 22.537], [-2.052, 5.698, 19.852], [-5.711, 7.824, 21.226], [-5.693, 9.955, 22.562], [-3.898, 8.866, 19.856], [-2.601, 5.257, 17.278], [-1.301, 2.635, 17.286], [0.0, 0.007, 17.298], [-5.21, 4.13, 17.31], [-3.904, 1.505, 17.295], [-9.107, 5.63, 17.28], [-7.8, 2.99, 17.292], [-6.503, 0.363, 17.312], [-11.715, 4.502, 17.311], [-10.416, 1.884, 17.293], [-15.598, 6.016, 17.269], [-14.293, 3.364, 17.274], [-13.002, 0.731, 17.305], [-18.204, 4.889, 17.303], [-16.907, 2.274, 17.296], [-20.8, 3.75, 17.296], [-19.498, 1.118, 17.296], [-1.951, 0.751, 15.267], [-0.65, 4.505, 15.267], [-21.456, 1.877, 15.267], [-4.551, 6.006, 15.267], [-3.251, 3.378, 15.267], [-8.452, 1.126, 15.267], [-7.152, 4.88, 15.267], [-5.852, 2.252, 15.267], [-11.053, 0.0, 15.267], [-9.753, 3.754, 15.267], [-14.954, 1.502, 15.267], [-13.654, 5.256, 15.267], [-12.354, 2.628, 15.267], [-17.555, 0.375, 15.267], [-16.255, 4.129, 15.267], [-20.156, 5.631, 15.267], [-18.856, 3.003, 15.267], [-1.3, 2.628, 13.21], [0.0, 0.0, 13.21], [-20.806, 3.754, 13.21], [-3.901, 1.502, 13.21], [-2.601, 5.256, 13.21], [-7.802, 3.003, 13.21], [-6.502, 0.375, 13.21], [-5.202, 4.129, 13.21], [-10.403, 1.877, 13.21], [-9.103, 5.631, 13.21], [-14.304, 3.378, 13.21], [-13.004, 0.751, 13.21], [-11.704, 4.505, 13.21], [-16.905, 2.252, 13.21], [-15.605, 6.006, 13.21], [-19.506, 1.126, 13.21], [-18.206, 4.88, 13.21], [-0.65, 4.505, 11.156], [-21.456, 1.877, 11.156], [-20.156, 5.631, 11.156], [-3.251, 3.378, 11.156], [-1.951, 0.751, 11.156], [-7.152, 4.88, 11.156], [-5.852, 2.252, 11.156], [-4.551, 6.006, 11.156], [-9.753, 3.754, 11.156], [-8.452, 1.126, 11.156], [-13.654, 5.256, 11.156], [-12.354, 2.628, 11.156], [-11.053, 0.0, 11.156], [-16.255, 4.129, 11.156], [-14.954, 1.502, 11.156], [-18.856, 3.003, 11.156], [-17.555, 0.375, 11.156], [0.0, 0.0, 9.107], [-20.806, 3.754, 9.107], [-19.506, 1.126, 9.107], [-2.601, 5.256, 9.107], [-1.3, 2.628, 9.107], [-6.502, 0.375, 9.107], [-5.202, 4.129, 9.107], [-3.901, 1.502, 9.107], [-9.103, 5.631, 9.107], [-7.802, 3.003, 9.107], [-13.004, 0.751, 9.107], [-11.704, 4.505, 9.107], [-10.403, 1.877, 9.107], [-15.605, 6.006, 9.107], [-14.304, 3.378, 9.107], [-18.206, 4.88, 9.107], [-16.905, 2.252, 9.107], [-21.456, 1.877, 7.091], [-20.156, 5.631, 7.091], [-18.856, 3.003, 7.091], [-1.951, 0.751, 7.091], [-0.65, 4.505, 7.091], [-5.852, 2.252, 7.091], [-4.551, 6.006, 7.091], [-3.251, 3.378, 7.091], [-8.452, 1.126, 7.091], [-7.152, 4.88, 7.091], [-12.354, 2.628, 7.091], [-11.053, 0.0, 7.091], [-9.753, 3.754, 7.091], [-14.954, 1.502, 7.091], [-13.654, 5.256, 7.091], [-17.555, 0.375, 7.091], [-16.255, 4.129, 7.091]]}}], "notes_on_the_results": {"why_null": "Values of electron_barrier_eV and hole_barrier_eV that aren't known to be sound are left out.", "notes": ["some of the sheet's atoms lie about a bond's length from the contact's, so mixed states may lie in its gap"]}, "run_times": ["starting structure from the learned potential PET-MAD, 2 runs (121 to 138 atoms): 48 to 68 s each on 16 vCPUs (AMD EPYC, Intel Xeon).", "r²SCAN+rVV10 relaxation in our DFT code, 2 runs (121 to 138 atoms): 486 to 572 s each on 60 vCPUs (AMD EPYC).", "r²SCAN+rVV10 single point in our DFT code, 2 runs (121 to 138 atoms): 461 to 720 s each on 60 vCPUs (AMD EPYC).", "r²SCAN+rVV10 single points on the whole and its two parts in our DFT code, 2 runs (121 to 138 atoms): 342 to 344 s each on 60 vCPUs (AMD EPYC).", "single point in r²SCAN+rVV10, in our DFT code (85 atoms): 98 s on 16 vCPUs (AMD EPYC).", "single point in r²SCAN+rVV10, in our DFT code (102 atoms): 172 s on 32 vCPUs (Intel Xeon)."]}